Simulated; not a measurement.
{"formula": "ZnAlPSe", "space_group": "R3m", "property": "dielectric response", "method": {"name": "r²SCAN perturbation theory, at 0 K", "program": "dft", "known_error": "In our tests against measurements, in r²SCAN, electronic permittivities of main-group and closed-shell compounds were typically 4% too high (65 crystals), and static ones under 20 were 4% off (85, mostly measured at room temperature)."}, "notes": ["The indices and the reflectance, at normal incidence, hold well below the gap and above the vibrations, and the polarisability is by Clausius and Mossotti's relation. A single permittivity is a mean over directions, and the single index and the reflectance follow from the mean electronic permittivity. The principal indices are listed lowest first, and the birefringence is their spread.", "Tensors have x along a and y in the plane of a and b, and a Born tensor is that of the atom at its site's listed position, with a row for each direction of the field.", "The listed frequencies are harmonic, at Γ and transverse, with each degenerate set given once. Stability away from Γ wasn't calculated.", "The static permittivity is for a cell that keeps its shape, so it leaves out any part from a piezoelectric strain.", "The remaining notes are on the crystal's structure and ground state.", "The gap in r²SCAN is typically 20 to 30% too narrow, by our tests."], "caution": "Some of these results are doubtful; see the notes after them.", "structure": {"cell": {"a": 3.924, "c": 19.337}, "sites": [["Zn", "3a", 0, 0, 0], ["Al", "3a", 0, 0, 0.4908], ["P", "3a", 0, 0, 0.1207], ["Se", "3a", 0, 0, 0.617]], "relaxed_in": "r²SCAN", "starting_structure": "a calculated one, made by putting other elements into a structure from the Materials Project or the Crystallography Open Database and relaxing it with the learned potential PET-OMat"}, "values": {"static_permittivity": 9.46, "electronic_permittivity": 6.84, "ionic_permittivity": 2.61, "refractive_index": 2.62, "principal_refractive_indices": [2.603, 2.603, 2.64], "birefringence": 0.037, "reflectance_below_the_gap": 0.2, "electronic_polarisability_Å3_per_formula_unit": 13.6, "static_permittivity_tensor": [[9.4, 0, 0], [0, 9.4, 0], [0, 0, 9.58]], "electronic_permittivity_tensor": [[6.78, 0, 0], [0, 6.78, 0], [0, 0, 6.97]], "born_charges_e": [{"site": "Zn", "mean": 1.92, "tensor": [[1.92, 0, 0], [0, 1.92, 0], [0, 0, 1.91]]}, {"site": "Al", "mean": 2.37, "tensor": [[2.32, 0, 0], [0, 2.32, 0], [0, 0, 2.45]]}, {"site": "P", "mean": -2.17, "tensor": [[-2.32, 0, 0], [0, -2.32, 0], [0, 0, -1.88]]}, {"site": "Se", "mean": -2.11, "tensor": [[-1.93, 0, 0], [0, -1.93, 0], [0, 0, -2.48]]}], "infrared_active_frequencies_cm-1": [83, 198, 204, 313, 372, 437], "permittivity_that_each_adds": [0.03, 0.96, 0.31, 0.01, 0.55, 0.76], "other_optical_frequencies_cm-1": [], "highest_polar_longitudinal_frequency_cm-1": 473}, "ground_state": {"method": "r²SCAN", "program": "dft", "energy_above_hull_meV_per_atom": 9, "magnetic_order": "none"}, "notes_on_the_results": {"notes": ["The k-mesh may be coarse for the vibrations. It wasn't refined further, since a small error in their forces would change the static permittivity by under 4%.", "Of the 2.61 that the ions add to the mean permittivity, 0.96 comes from the vibration at 198 cm⁻¹ (kinetic energy 50% Se and 49% Zn), 0.76 from that at 437 cm⁻¹ (53% Al and 47% P) and 0.55 from that at 372 cm⁻¹ (55% Al and 42% P). The polar vibrations' mean frequency, weighted by what each adds and taken over inverse squares, is 254 cm⁻¹. That leaves out those under 198 cm⁻¹, which together add only 0.03.", "The lowest optical vibration's kinetic energy is 37% P, 34% Al, 18% Zn and 11% Se, and the highest one's 53% Al and 47% P."]}, "run_times": {"this_property": ["r²SCAN DFPT Γ-point phonons, permittivity and Born charges with their ground state (4 atoms, 196 k-points, 196-point k-mesh for the density and further k-points of its own for the field's response): 34 s on 4 vCPUs (AMD EPYC)."]}}